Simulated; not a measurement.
{"formula": "ZnIn2S4", "space_group": "P-3m1", "property": "dielectric response", "method": {"name": "r²SCAN perturbation theory for the field, and r²SCAN+rVV10 finite displacements for the vibrations, at 0 K", "program": "dft", "known_error": "In our tests against measurements, in r²SCAN, electronic permittivities of main-group and closed-shell compounds were typically 4% too high (65 crystals), and static ones under 20 were 4% off (85, mostly measured at room temperature)."}, "notes": ["In our tests on crystals that have gaps under 1.5 eV and no Pb or Bi, the electronic permittivity was up to 40% off.", "The indices and the reflectance, at normal incidence, hold well below the gap and above the vibrations, and the polarisability is by Clausius and Mossotti's relation. A single permittivity is a mean over directions, and the single index and the reflectance follow from the mean electronic permittivity. The principal indices are listed lowest first, and the birefringence is their spread.", "Tensors have x along a and y in the plane of a and b, and a Born tensor is that of the atom at its site's listed position, with a row for each direction of the field. An element's sites are numbered in the structure's order.", "The listed frequencies are harmonic, at Γ and transverse, with each degenerate set given once. Stability away from Γ wasn't calculated.", "The remaining notes are on the crystal's structure and ground state.", "A real form can lie above another if it is made at high pressure or temperature. DFT can also misrank two forms, as r²SCAN puts rutile above anatase, and hcp Co above bcc."], "caution": "Some of these results are doubtful; see the notes after them.", "structure": {"cell": {"a": 3.883, "c": 24.776}, "sites": [["Zn", "2d", "1/3", "2/3", 0.0421], ["In", "2c", 0, 0, 0.2316], ["In", "2d", "1/3", "2/3", 0.6068], ["S", "2d", "1/3", "2/3", 0.1835], ["S", "2d", "1/3", "2/3", 0.4388], ["S", "2d", "1/3", "2/3", 0.703], ["S", "2d", "1/3", "2/3", 0.9384]], "relaxed_in": "r²SCAN+rVV10", "starting_structure": "a measured one from the Crystallography Open Database"}, "values": {"static_permittivity": 10.5, "electronic_permittivity": 6.11, "ionic_permittivity": 4.42, "refractive_index": 2.47, "principal_refractive_indices": [2.436, 2.488, 2.488], "birefringence": 0.053, "reflectance_below_the_gap": 0.18, "electronic_polarisability_Å3_per_formula_unit": 24.3, "static_permittivity_tensor": [[11.7, 0, 0], [0, 11.7, 0], [0, 0, 8.09]], "electronic_permittivity_tensor": [[6.19, 0, 0], [0, 6.19, 0], [0, 0, 5.93]], "born_charges_e": [{"site": "Zn", "mean": 1.97, "tensor": [[2.07, 0, 0], [0, 2.07, 0], [0, 0, 1.78]]}, {"site": "In1", "mean": 3.19, "tensor": [[3.85, 0, 0], [0, 3.85, 0], [0, 0, 1.86]]}, {"site": "In2", "mean": 2.6, "tensor": [[2.81, 0, 0], [0, 2.81, 0], [0, 0, 2.18]]}, {"site": "S1", "mean": -1.9, "tensor": [[-2.41, 0, 0], [0, -2.41, 0], [0, 0, -0.86]]}, {"site": "S2", "mean": -2.03, "tensor": [[-2.42, 0, 0], [0, -2.42, 0], [0, 0, -1.24]]}, {"site": "S3", "mean": -1.82, "tensor": [[-1.78, 0, 0], [0, -1.78, 0], [0, 0, -1.91]]}, {"site": "S4", "mean": -2.01, "tensor": [[-2.11, 0, 0], [0, -2.11, 0], [0, 0, -1.81]]}], "infrared_active_frequencies_cm-1": [17, 27, 40, 124, 132, 215, 246, 259, 271, 283, 315, 388], "permittivity_that_each_adds": [0.07, 0.0, 0.01, 0.05, 1.46, 0.53, 1.16, 0.61, 0.02, 0.02, 0.39, 0.08], "other_optical_frequencies_cm-1": [17, 28, 32, 77, 97, 129, 132, 229, 246, 261, 279, 285, 325, 397], "highest_polar_longitudinal_frequency_cm-1": 397}, "measured": ["Measured on ZnIn2S4 (phase not stated): electronic permittivity 6 (in the basal plane, 300 K, uniaxial (non-spinel) modification, infrared).", "Measured on ZnIn2S4 (layered): electronic permittivity 6 (in the basal plane, 300 K, infrared).", "Measured on ZnIn2S4 (R3m): refractive index 2.5 (single crystal, at 480 nm, interference fringes at 10 micrometre wavelength)."], "ground_state": {"method": "r²SCAN+rVV10", "program": "dft", "energy_above_hull_meV_per_atom": 83, "magnetic_order": "none"}, "notes_on_the_results": {"notes": ["The least direct gap is only 0.52 eV in r²SCAN+rVV10, whose gaps are usually too narrow, so the electronic permittivity and the figures that grow with it may be too large. In our tests r²SCAN's ε∞ was 7% above measurement in GaAs, but 29% in Cu₂O, whose band edge has d states.", "Of the 4.42 that the ions add to the mean permittivity, 1.46 comes from the vibration at 132 cm⁻¹ (kinetic energy 90% S and 10% In), 1.16 from that at 246 cm⁻¹ (79% S and 21% In) and 0.61 from that at 259 cm⁻¹ (80% S and 20% In). The polar vibrations' mean frequency, weighted by what each adds and taken over inverse squares, is 181 cm⁻¹. That leaves out those under 124 cm⁻¹, which together add only 0.08.", "The lowest optical vibration's kinetic energy is 48% In, 27% Zn and 25% S, and the highest one's 84% S and 16% In.", "The lowest frequency is too near zero to tell whether the crystal would distort, since for such a vibration a real one under 20 cm⁻¹ can't be told from an imaginary one.", "The structure's symmetry forbids piezoelectricity.", "The remaining notes are on the crystal's structure and ground state.", "The crystal's relaxation moved far from the starting structure.", "The crystal lies 83 meV per atom above another structure of this formula, one from the Materials Project in space group Fd-3m.", "At its size, the gap in r²SCAN+rVV10 is typically 20 to 40% too narrow, by our tests, and can be under half the real one."]}, "run_times": {"this_property": ["r²SCAN+rVV10 finite-difference Γ-point phonons with their ground state (14 atoms, 144 k-points): 94 s on 16 vCPUs (AMD EPYC).", "r²SCAN DFPT permittivity and Born charges with their ground state (14 atoms, 144 k-points, 441-point k-mesh for the density and further k-points of its own for the field's response): 2.5 min on 16 vCPUs (Intel Xeon).", "Together these used 64 vCPU-minutes."]}}